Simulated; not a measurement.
{"formula": "Ni5Rh2Pt2", "space_group": "C2/m", "property": "orbital make-up of the electronic states", "method": {"name": "r²SCAN, with Löwdin's projections of the states", "program": "our DFT code", "known_error": "In our tests on 61 crystals, our DFT code and VASP agreed within 0.05 eV on a centre and 1 point on a share nine times in ten, but another choice of orbitals often changes a share by 10 to 60% of itself, and typically moves a centre by 0.1 eV, or by 0.3 for an early metal's d and 0.7 for a metal's p."}, "notes": ["Our DFT code projects the states on free atoms' orbitals, made orthogonal by Löwdin's method, and our own script averages over energy, so counts and shares are approximate.", "A shell's centre is the mean energy of the middle 80% of its filled states, over all its element's atoms, and its marks are the means around their 10% and 90% points. Its count includes its share of the bonds, so a formally empty shell has one too.", "Energies are from the Fermi level, and states are counted down to −12 eV. A shell may have gaps between its marks, so its centre is a mean and needn't be a level. Weight in a distant band can pull a mark far out, and the centre too.", "Densities of states are of both spins, and are converged to about 5%, except beside narrow peaks and in dips. Those at the Fermi level are averaged over about 0.1 eV, so beside a steep edge they take in its tail.", "The rest of the states lies in shells that aren't named, such as most elements' outer s, or in no orbital, as between the atoms. Most metals' empty p shells aren't projected on, so their neighbours' counts and shares take in part of that weight.", "These states are calculated without spin–orbit coupling, which would split Pt 5d.", "The remaining notes are on the crystal's structure and ground state.", "The magnetic orders were compared without spin–orbit coupling, which is strong on Rh, and can change which is lowest.", "r²SCAN can give a metal moments that are too large, or that the real one lacks, and can choose the wrong order."], "structure": {"cell": {"a": 10.956, "b": 3.731, "c": 5.815, "beta": 108.29}, "sites": [["Ni", "2a", 0, 0, 0], ["Ni", "4i", 0.222, 0, 0.3238], ["Ni", "4i", 0.3327, 0, 0.0035], ["Rh", "4i", 0.1201, 0, 0.6781], ["Pt", "4i", 0.4389, 0, 0.6745]], "relaxed_in": "r²SCAN", "starting_structure": "a calculated one from the Alexandria database"}, "values": {"filled_shells": {"Ni 3d": {"electrons_per_atom": 8.7, "centre_eV": -2.24, "lower_mark_eV": -4.4, "upper_mark_eV": -0.7}, "Rh 4d": {"electrons_per_atom": 8.3, "centre_eV": -2.89, "lower_mark_eV": -5.5, "upper_mark_eV": -0.6}, "Pt 5d": {"electrons_per_atom": 9.0, "centre_eV": -3.77, "lower_mark_eV": -5.8, "upper_mark_eV": -0.9}}, "states_at_the_fermi_level_per_eV_per_atom": 0.95, "mean_states_per_eV_per_atom_in_ranges_from_the_fermi_level": {"−1.5 to 0 eV": 1.65, "−0.3 to 0 eV": 1.09, "0 to 0.3 eV": 1.01, "0 to 1.5 eV": 0.72}, "shares_at_the_fermi_level_percent": {"Ni 3d": 60, "Rh 4d": 20, "Pt 5d": 12, "the rest": 8}, "states_at_the_fermi_level_per_eV_per_atom_of_its_element": {"Ni 3d": 1.03, "Rh 4d": 0.86, "Pt 5d": 0.51}}, "ground_state": {"method": "r²SCAN", "program": "our DFT code", "energy_above_hull_meV_per_atom": 29, "magnetic_order": "ferromagnetic"}, "notes_on_the_results": {"notes": ["Within 1.5 eV of the Fermi level the density of states, per eV and atom and averaged over about 0.1 eV, is highest (2.24) at the lower end of that range. Within 1.5 eV of the Fermi level it is lowest (0.26) at the upper end of that range."]}, "run_times": {"this_property": ["Our DFT code, r²SCAN single point with density of states (9 atoms, 700 k-points, 4,332-point k-mesh for the density of states, spin-polarised): 3.4 min on 16 vCPUs (AMD EPYC)."]}}